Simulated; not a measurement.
{"formula": "TlHgCl3", "space_group": "Pnma", "property": "electronic permittivity and Born charges", "method": {"name": "HSE06 perturbation theory, with the ions held, on the structure from r²SCAN+rVV10", "program": "dft", "known_error": "In our tests of HSE06 on 19 crystals without moments, the electronic permittivity was typically 2% from the measured one, and at worst 35% too low."}, "notes": ["Those differ slightly, which adds to the error of any difference between the runs, and can by itself fail a check.", "The indices and the reflectance, at normal incidence, hold well below the gap and above the vibrations, and the polarisability is by Clausius and Mossotti's relation. A single permittivity is a mean over directions, and the single index and the reflectance follow from the mean electronic permittivity. The principal indices are listed lowest first, and the birefringence is their spread.", "Tensors have x along a and y in the plane of a and b, and a Born tensor is that of the atom at its site's listed position, with a row for each direction of the field. An element's sites are numbered in the structure's order.", "The structure's stability wasn't tested in HSE06.", "The values leave out spin–orbit coupling.", "The remaining notes are on the crystal's structure and ground state.", "Without spin–orbit coupling, the gap in r²SCAN+rVV10 of a halide of Tl or Pb is typically about 10% too narrow."], "caution": "Some of these results are doubtful; see the notes after them.", "structure": {"cell": {"a": 8.911, "b": 4.275, "c": 14.072}, "sites": [["Tl", "4c", 0.0601, 0.25, 0.1704], ["Hg", "4c", 0.3268, 0.25, 0.95], ["Cl", "4c", 0.2201, 0.25, 0.7909], ["Cl", "4c", 0.3441, 0.25, 0.5134], ["Cl", "4c", 0.4594, 0.25, 0.1044]], "relaxed_in": "r²SCAN+rVV10", "starting_structure": "a calculated one from the Materials Project"}, "values": {"electronic_permittivity": 4.06, "refractive_index": 2.02, "principal_refractive_indices": [1.973, 2.002, 2.072], "birefringence": 0.098, "reflectance_below_the_gap": 0.113, "electronic_polarisability_Å3_per_formula_unit": 16.2, "electronic_permittivity_tensor": [[3.89, 0, 0], [0, 4.01, 0], [0, 0, 4.29]], "born_charges_e": [{"site": "Tl", "mean": 1.92, "tensor": [[1.85, 0, -0.03], [0, 1.78, 0], [0.24, 0, 2.12]]}, {"site": "Hg", "mean": 2.53, "tensor": [[2.42, 0, 0.18], [0, 2.76, 0], [0.25, 0, 2.42]]}, {"site": "Cl1", "mean": -1.39, "tensor": [[-1.39, 0, 0.13], [0, -1.24, 0], [0.03, 0, -1.55]]}, {"site": "Cl2", "mean": -1.71, "tensor": [[-1.41, 0, -0.31], [0, -2.13, 0], [-0.17, 0, -1.59]]}, {"site": "Cl3", "mean": -1.35, "tensor": [[-1.47, 0, -0.29], [0, -1.18, 0], [-0.17, 0, -1.4]]}]}, "ground_state": {"method": "r²SCAN+rVV10", "program": "dft", "energy_above_hull_meV_per_atom": 0, "magnetic_order": "none"}, "notes_on_the_results": {"notes": ["The field's k-mesh was a little too coarse. So HSE06's response is corrected by two thirds of the change that r²SCAN shows from that mesh to a converged one, since HSE06's electronic permittivity changed by about that share in our tests. Uncorrected, the mean electronic permittivity is 4.01."]}, "run_times": {"this_property": ["HSE06 single point (20 atoms, 8 k-points): 32 s on 16 vCPUs (AMD EPYC).", "HSE06 DFPT permittivity and Born charges with their ground state (20 atoms, 8 k-points): 9.8 min on 32 vCPUs (AMD EPYC).", "r²SCAN DFPT permittivity and Born charges with their ground state (20 atoms, 8 k-points): 62 s on 16 vCPUs (AMD EPYC).", "r²SCAN DFPT permittivity and Born charges with their ground state (20 atoms, 36 k-points, further k-points of its own for the field's response): 20 s on 16 vCPUs (AMD EPYC).", "Together these used 5.8 vCPU-hours."]}}